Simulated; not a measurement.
{"formula": "Be2CoF6", "space_group": "C2/c", "property": "orbital make-up of the electronic states", "method": {"name": "r²SCAN+U (U = 2.3 eV on Co), with Löwdin's projections of the states", "program": "our DFT code", "known_error": "In our tests on eleven compounds of Cr to Ni, VASP's U, which acts on other orbitals than our DFT code's, gave the d states 1 to 9 points more of the valence edge, in one made the lowest empty state another band's, and moved the d states' centre up by up to 0.4 eV and the anion's p down by up to 0.6 in the five where those were compared, while another choice of orbitals often changes a share by 10 to 60% of itself."}, "notes": ["Our DFT code projects the states on free atoms' orbitals, made orthogonal by Löwdin's method, and our own script averages over energy, so counts and shares are approximate.", "A shell's centre is the mean energy of the middle 80% of its filled states, over all its element's atoms, and its marks are the means around their 10% and 90% points. Its count includes its share of the bonds, so a formally empty shell has one too.", "What a shell has below the lowest energy that is counted, as in the 2s bands of N, O and F, is left out, so its count can be short.", "Energies are from the valence-band top, and states are counted down to −12 eV. A shell may have gaps between its marks, so its centre is a mean and needn't be a level. Weight in a distant band can pull a mark far out, and the centre too.", "The U lowers the filled states of the shell that it acts on and raises the empty ones, so these figures depend on its size.", "The shares of the highest filled and the lowest empty state are means over any states that are degenerate with them. Those within 0.3 eV can differ, since a flatter band nearby can outweigh that state.", "The rest of the states lies in shells that aren't named, such as most elements' outer s, or in no orbital, as between the atoms. Most metals' empty p shells aren't projected on, so their neighbours' counts and shares take in part of that weight.", "The remaining notes are on the crystal's structure and ground state.", "In our tests on five chlorides and bromides, the gap in r²SCAN with a U was up to 1.5 eV too narrow. We have tested no fluoride, whose gap may be several eV too narrow.", "r²SCAN+U can choose the wrong magnetic order, or give one to a crystal that really has none."], "caution": "The crystal's structure or ground state is in some doubt; see the notes after the results.", "structure": {"cell": {"a": 9.554, "b": 8.722, "c": 5.154, "beta": 109.78}, "sites": [["Be", "8f", 0.1966, 0.0809, 0.2337], ["Co", "4e", 0, 0.3884, 0.25], ["F", "8f", 0.1267, 0.4336, 0.6509], ["F", "8f", 0.1422, 0.0098, 0.4596], ["F", "8f", 0.1476, 0.2475, 0.189]], "relaxed_in": "r²SCAN+U (U = 2.3 eV on Co)", "starting_structure": "a calculated one from the Alexandria database"}, "values": {"filled_shells": {"Co 3d": {"electrons_per_atom": 7.1, "centre_eV": -2.03, "lower_mark_eV": -5.4, "upper_mark_eV": -0.1}, "F 2p": {"electrons_per_atom": 5.6, "centre_eV": -4.02, "lower_mark_eV": -6.2, "upper_mark_eV": -2.3}}, "shares_within_0.3_eV_of_the_valence_band_top_percent": {"Co 3d": 87, "F 2p": 12, "the rest": 1}, "shares_within_0.3_eV_of_the_conduction_band_bottom_percent": {"Co 3d": 96, "F 2p": 3, "the rest": 1}, "shares_of_the_highest_filled_state_percent": {"Co 3d": 86, "F 2p": 13, "the rest": 1}, "shares_of_the_lowest_empty_state_percent": {"Co 3d": 97, "F 2p": 3, "the rest": 1}}, "ground_state": {"method": "r²SCAN+U", "program": "our DFT code", "energy_above_hull_meV_per_atom": 26, "magnetic_order": "antiferromagnetic", "kind_of_order_is_decided_in_this_method": false}, "notes_on_the_results": {"notes": ["The remaining notes are on the crystal's structure and ground state.", "The magnetic order is undecided, since the lowest states are too close to rank with confidence.", "The gap depends on the order: in r²SCAN+U and on the same k-points, another state, with a net moment of 3.0 μB per formula unit, has a gap that is 0.06 eV narrower.", "The electrons with a U may settle in several states, and this is the lowest that a search found in this cell."]}, "run_times": {"this_property": ["Our DFT code, r²SCAN+U single point with density of states (18 atoms, 80 k-points, 972-point k-mesh for the density of states, spin-polarised): 1.9 min on 16 vCPUs (Intel Xeon)."]}}